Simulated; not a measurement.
{"material": "amorphous Ge₄₁Te₅₉", "family": "selector and phase-change alloys", "design": {"base": "Te", "second": "Ge", "second_percent": 41, "third": null, "third_percent": 0, "fourth": null, "fourth_percent": 0}, "nominal_atomic_percent": {"Ge": 41.0, "Te": 59.0}, "method": "One cell of this glass, which learned potentials quenched from the melt and DFT then relaxed. One cell's values scatter about the glass's. The melts were cooled under a load, which was chosen to bring six trial glasses near their measured densities. So fast a quench leaves more disorder than a real glass has, and the composition may really crystallise or unmix. VASP then calculated the cells in r²SCAN+rVV10 at one k-point, without spin. A cell counts as relaxed if no force is over 0.15 eV/Å. A learned potential proposes how the ions follow a strain or a field, and directions in which it slides are pinned. That can leave one cell's modulus a fifth too high. The moduli are Voigt's averages, an upper bound. Neighbours are counted within 0.4 Å of the sum of their covalent radii but not across four-membered rings, and their means are over the atoms. The mean bond length averages each kind of bond's median. The formation energy is from the elements' crystals and molecules, whose runs had their own cutoff and k-meshes, with no correction. The electrons' responses are plain r²SCAN's. The spectrum is of independent electrons on a finer mesh, with the empty bands raised by HSE06's shift. Tauc's line is fitted where α is 100,000 to 400,000 per cm. The index is at 1550 nm, from that spectrum alone. The index leaves out the defects' absorption, below the Tauc gap or under 0.25 eV in r²SCAN. A nearly gapless cell's index can be a fifth from the others'.", "check_against_measurements": {"summary": "Against measurements on chalcogenide films and glasses, this method's mean error, and its root-mean-square error in a change, were: density 3% low and 4% (32 cases, and 1 with no value); Young's modulus 14% low and 20% (32 cases); index 7% high and 11% (18 cases); dielectric constant κ 4% high and 24% (8 cases, and 2 with no value); Tauc gap 22% low and 29% (27 cases). Over amorphous materials of all sorts, they were 1% high and 2% for 50 bond lengths, and 1% high and 13% for 53 coordination numbers. Between like materials the Tauc gap did no better than predicting no change. There were too few cases to judge dielectric constant κ. No formation energy or thermal conductivity was compared.", "properties": {"density": {"bar": "met", "least_change_taken_as_resolved": "10%"}, "Young's modulus": {"bar": "missed, with an error in a change of 20%, against a bar of 13% and 44% for predicting no change", "least_change_taken_as_resolved": "22%"}, "refractive index": {"bar": "missed, with an error in a change of 11%, against a bar of 3.5% and 22% for predicting no change", "least_change_taken_as_resolved": "13%"}, "mean bond length": {"bar": "missed, with an error in a change of 2.7% among films, against a bar of 2% and 22% for predicting no change", "least_change_taken_as_resolved": "4%"}, "mean coordination number": {"bar": "missed, with an error in a change of 13% (15% among films), against a bar of 10% and 69% for predicting no change", "least_change_taken_as_resolved": "17%"}}, "failed": {"Tauc gap, between like materials": "an error in a change of 29%, against a bar of 9% and 24% for predicting no change"}}, "atoms_in_the_cell": {"Ge": 41, "Te": 59}, "density_g_per_cm3": 5.573, "youngs_modulus_gpa": 29.332, "mean_coordination": 2.84, "mean_bond_length_angstrom": 2.692, "formation_energy_ev_per_atom": 0.055, "bulk_modulus_gpa": 21.294, "shear_modulus_gpa": 11.544, "failures": [], "structure_from_the_learned_potential": {"cubic_cell_side_angstrom": 14.648, "positions_angstrom": {"Ge": [[5.542, 5.617, 11.618], [12.356, 10.803, 3.522], [5.838, 12.842, 7.947], [12.18, 13.361, 4.071], [13.659, 12.17, 7.411], [5.458, 2.916, 0.562], [7.556, 9.95, 1.034], [10.358, 1.983, 13.514], [0.279, 10.157, 11.059], [2.062, 10.216, 3.697], [5.972, 9.229, 4.528], [6.203, 0.768, 11.774], [6.736, 2.656, 4.14], [6.609, 11.615, 4.352], [14.405, 2.276, 9.778], [11.363, 5.621, 9.745], [9.082, 0.966, 6.911], [4.379, 7.011, 0.012], [13.851, 4.869, 2.298], [0.052, 12.703, 10.729], [8.235, 3.677, 9.645], [7.263, 11.245, 11.516], [11.64, 8.718, 12.303], [9.139, 13.478, 1.081], [0.829, 8.087, 2.891], [11.47, 12.759, 12.597], [14.149, 14.429, 2.78], [1.908, 4.236, 13.405], [3.523, 12.423, 11.007], [8.856, 12.045, 5.271], [2.646, 10.824, 7.287], [14.19, 0.949, 13.544], [13.492, 8.602, 7.659], [2.415, 2.266, 3.784], [9.01, 2.488, 2.984], [8.497, 4.905, 7.514], [8.361, 7.541, 12.348], [0.145, 1.452, 6.51], [12.409, 4.853, 6.037], [6.42, 5.959, 6.617], [2.277, 4.811, 7.415]], "Te": [[14.467, 5.911, 14.351], [1.305, 8.19, 0.323], [13.205, 7.119, 10.865], [12.247, 10.667, 8.944], [8.88, 13.076, 12.685], [12.976, 7.384, 3.229], [8.148, 1.314, 0.544], [11.956, 14.471, 14.6], [0.484, 6.194, 6.087], [10.684, 7.653, 14.537], [14.231, 10.42, 5.553], [6.534, 1.862, 6.618], [13.362, 3.043, 12.255], [6.623, 7.475, 10.219], [6.812, 7.879, 2.46], [1.725, 5.581, 3.563], [4.767, 10.734, 9.095], [9.217, 4.955, 2.023], [13.03, 10.743, 13.336], [5.701, 5.128, 4.246], [6.479, 9.396, 13.379], [2.567, 10.329, 12.39], [3.685, 10.267, 1.499], [4.908, 0.23, 9.294], [9.116, 1.28, 9.615], [9.632, 14.202, 3.88], [10.304, 9.957, 5.014], [12.392, 13.991, 10.501], [6.749, 5.422, 13.901], [4.29, 6.349, 8.105], [12.338, 14.244, 6.552], [13.384, 2.803, 4.587], [11.294, 4.058, 0.433], [0.173, 12.253, 1.434], [9.639, 4.839, 11.562], [1.466, 4.35, 9.835], [7.341, 8.432, 6.585], [3.136, 6.449, 12.214], [2.851, 12.878, 1.197], [10.082, 6.943, 7.901], [9.707, 9.493, 10.828], [2.93, 2.486, 6.473], [8.462, 12.56, 7.826], [3.559, 8.682, 5.339], [4.058, 1.789, 13.246], [12.31, 3.499, 8.483], [1.374, 14.447, 4.662], [3.315, 4.688, 1.081], [9.776, 3.517, 5.751], [1.335, 8.935, 8.774], [5.451, 12.913, 12.833], [6.625, 12.356, 1.803], [10.15, 10.265, 0.718], [0.431, 1.801, 1.216], [4.851, 1.267, 2.853], [1.459, 14.311, 12.251], [4.809, 13.022, 5.52], [5.704, 3.45, 10.186], [1.199, 13.257, 8.4]]}}, "structure_relaxed_by_dft": {"cubic_cell_side_angstrom": 14.629, "positions_angstrom": {"Ge": [[5.521, 5.599, 11.657], [12.317, 10.571, 3.378], [5.921, 12.758, 7.928], [12.164, 13.265, 3.89], [13.689, 11.982, 7.307], [5.479, 2.801, 0.579], [7.651, 9.944, 1.018], [10.614, 2.395, 12.956], [0.29, 10.172, 11.006], [2.058, 10.297, 3.652], [5.941, 9.205, 4.495], [6.167, 0.675, 11.744], [6.735, 2.704, 4.166], [6.588, 11.596, 4.334], [14.349, 2.145, 9.762], [11.432, 5.66, 9.759], [9.184, 0.987, 6.959], [4.504, 6.967, 0.103], [13.834, 4.796, 2.289], [14.575, 12.718, 10.67], [8.177, 3.669, 9.685], [7.171, 11.317, 11.522], [11.608, 8.743, 12.195], [9.092, 13.549, 1.094], [0.804, 8.05, 2.945], [11.37, 12.754, 12.556], [14.101, 14.586, 2.65], [1.972, 4.259, 13.518], [3.468, 12.36, 10.887], [8.847, 11.994, 5.238], [2.704, 10.798, 7.21], [14.154, 0.933, 13.563], [13.524, 8.467, 7.715], [2.424, 2.272, 3.918], [8.972, 2.501, 2.888], [8.477, 4.952, 7.576], [8.285, 7.682, 12.47], [14.613, 1.286, 6.495], [12.359, 4.852, 6.079], [6.362, 5.977, 6.696], [2.296, 4.776, 7.524]], "Te": [[14.439, 5.884, 14.35], [1.269, 8.203, 0.351], [13.317, 7.203, 10.81], [12.177, 10.573, 8.864], [8.758, 13.154, 12.691], [12.887, 7.376, 3.224], [8.097, 1.392, 0.517], [11.896, 14.46, 14.549], [0.42, 6.122, 6.194], [10.728, 7.696, 14.52], [14.178, 10.174, 5.486], [6.623, 1.854, 6.66], [13.293, 3.058, 12.203], [6.739, 7.404, 10.248], [6.906, 7.853, 2.47], [1.659, 5.514, 3.632], [4.766, 10.647, 9.052], [9.252, 4.985, 1.993], [13.05, 10.703, 13.204], [5.567, 5.121, 4.36], [6.389, 9.453, 13.399], [2.522, 10.316, 12.366], [3.641, 10.2, 1.425], [4.924, 0.164, 9.233], [9.067, 1.276, 9.685], [9.607, 14.198, 3.898], [10.242, 9.854, 4.909], [12.253, 13.989, 10.418], [6.819, 5.404, 13.91], [4.229, 6.464, 8.185], [12.289, 13.998, 6.455], [13.236, 2.736, 4.622], [11.335, 4.037, 0.435], [0.238, 12.461, 1.232], [9.665, 4.84, 11.582], [1.499, 4.19, 9.946], [7.276, 8.451, 6.605], [3.156, 6.505, 12.294], [2.952, 12.899, 1.299], [10.12, 6.983, 7.931], [9.581, 9.567, 10.847], [2.917, 2.415, 6.612], [8.548, 12.486, 7.821], [3.52, 8.653, 5.277], [4.042, 1.732, 13.238], [12.271, 3.489, 8.512], [1.301, 14.421, 4.597], [3.388, 4.683, 1.21], [9.761, 3.527, 5.802], [1.4, 8.913, 8.765], [5.278, 12.872, 12.827], [6.629, 12.316, 1.793], [10.247, 10.375, 0.644], [0.6, 1.986, 1.11], [4.849, 1.259, 2.914], [1.438, 14.333, 12.161], [4.834, 13.079, 5.545], [5.605, 3.47, 10.178], [1.206, 13.154, 8.361]]}}, "run_times": ["melt and quench on a learned NEP in LAMMPS, and an anneal on PET-MAD-S 1.6, 6 runs (100 atoms): 1,029 to 1,489 s each on 4 vCPUs (AMD EPYC).", "r²SCAN+rVV10 relaxation in VASP, 5 runs (100 atoms): 427 to 947 s each on 16 vCPUs (AMD EPYC).", "r²SCAN response to a field in VASP, 2 runs (100 atoms): 2,420 to 4,039 s each on 16 vCPUs (AMD EPYC, Intel Xeon).", "r²SCAN+rVV10 force constants in VASP, 2 runs (100 atoms): 514 to 825 s each on 16 vCPUs (AMD EPYC).", "r²SCAN+rVV10 elastic constants in VASP, 5 runs (100 atoms): 837 to 1,385 s each on 16 vCPUs (AMD EPYC, Intel Xeon).", "HSE06 levels in VASP, 3 runs (100 atoms): 156 to 191 s each on 16 vCPUs (AMD EPYC, Intel Xeon).", "r²SCAN optical spectrum in VASP, 3 runs (100 atoms): 464 to 550 s each on 16 vCPUs (AMD EPYC, Intel Xeon).", "r²SCAN response to a field in VASP, with no result: 56 s on 16 vCPUs (Intel Xeon)."]}